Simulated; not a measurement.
{"formula": "Y4Zr3O12", "space_group": "P1", "property": "band gap", "method": {"name": "HSE06, without phonons or spin–orbit coupling, but for the values that name the coupling", "program": "dft"}, "notes": ["Coordinates of k are in the reciprocal axes of the conventional cell."], "caution": "The crystal's structure or ground state is in some doubt; see the notes after the results.", "values": {"band_gap_eV": 5.94, "gap_type": "indirect", "valence_top_at": "Γ", "conduction_bottom_at": "zone-boundary point k = (−0.5, 0.5, 0.5)", "least_direct_gap_eV": 6.03, "least_direct_gap_at": "zone-boundary point k = (−0.5, 0.5, 0.5)", "band_gap_with_spin_orbit_eV": 5.93}, "structure": {"cell": {"a": 6.373, "b": 6.394, "c": 6.392, "alpha": 98.85, "beta": 99.26, "gamma": 99.69}, "sites": [["Y", "1a", 0, 0, 0], ["Y", "1a", 0.0912, 0.2527, 0.5551], ["Y", "1a", 0.3928, 0.7812, 0.7246], ["Y", "1a", 0.5581, 0.0796, 0.2558], ["Zr", "1a", 0.3122, 0.5295, 0.1651], ["Zr", "1a", 0.7021, 0.3934, 0.8627], ["Zr", "1a", 0.8401, 0.7004, 0.4696], ["O", "1a", 0.0188, 0.3544, 0.954], ["O", "1a", 0.106, 0.9509, 0.679], ["O", "1a", 0.1141, 0.5733, 0.4223], ["O", "1a", 0.2724, 0.2283, 0.2738], ["O", "1a", 0.2769, 0.8077, 0.0493], ["O", "1a", 0.3815, 0.4461, 0.8044], ["O", "1a", 0.5209, 0.783, 0.4239], ["O", "1a", 0.6262, 0.0795, 0.9188], ["O", "1a", 0.6447, 0.4837, 0.1815], ["O", "1a", 0.7534, 0.3165, 0.5493], ["O", "1a", 0.7715, 0.7043, 0.7838], ["O", "1a", 0.8764, 0.9546, 0.2981]], "relaxed_in": "r²SCAN", "starting_structure": "a calculated one from the Materials Project"}, "ground_state": {"method": "r²SCAN", "program": "dft", "energy_above_hull_meV_per_atom": 7, "band_gap_eV": 4.84, "magnetic_order": "none"}, "notes_on_the_results": {"notes": ["The gap with spin–orbit coupling is HSE06's, less the 0.01 eV that the coupling takes from the gap in r²SCAN on this structure.", "The remaining notes are on the crystal's structure and ground state.", "The crystal lies 7 meV per atom above another structure of this formula, one from the Materials Project in space group P-1."], "on_the_method": {"known_error": "In our tests on crystals other than halides to which it gave 4 to 6 eV, HSE06 missed 14 measured band gaps by 0.4 eV on average, nearly always too narrow, and 28 edges of absorption by as much, either way."}}, "run_times": {"this_property": ["HSE06 single point with band energies (19 atoms, 3×3×3 k-mesh, bands at 12 k-points): 42 s on 16 vCPUs (AMD EPYC).", "r²SCAN+SOC single point with band energies (19 atoms, 48 k-points, with a search for the band edges over many further k-points): 70 s on 16 vCPUs (AMD EPYC).", "Together these used 30 vCPU-minutes.", "Of these, the runs added for a study of the band edges with spin–orbit coupling (methods run: r²SCAN+SOC) used 19 vCPU-minutes.", "A calculation may also rest on runs that weren't added for it."]}}